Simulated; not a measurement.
{"formula": "EuAuIn", "space_group": "Pnma", "property": "plasma frequency and Fermi velocity", "method": {"name": "r²SCAN", "program": "The DFT code and BoltzTraP2 26.3.1", "known_error": "In our tests on 28 metals, its plasma frequencies missed the measured ones by 13% in the median and were mostly too high, most of all in the magnets Fe and FeSn, at 1.7 and 2.6 times the measured."}, "notes": ["BoltzTraP2 interpolated the bands from 5474 irreducible k-points. The sums over the Fermi surface are at 300 K, without spin–orbit coupling. The plasma frequency is Drude's, unscreened. All electrons are taken to have one mean free path λ, which isn't calculated. Correlations that make electrons heavier are left out.", "These are the figures of the magnetic order that is given, and can change much with that order.", "The remaining notes are on the crystal's structure and ground state.", "r²SCAN puts Eu's filled 4f levels too high, which narrows the gap of a compound of divalent Eu or closes it, and its volume can be 5% too small.", "r²SCAN can choose the wrong magnetic order in a metal."], "caution": "The crystal's structure or ground state is in some doubt; see the notes after the results.", "structure": {"cell": {"a": 7.581, "b": 4.747, "c": 8.362}, "sites": [["Eu", "4c", 0.0221, 0.25, 0.1888], ["Au", "4c", 0.2796, 0.25, 0.8904], ["In", "4c", 0.1636, 0.25, 0.5693]], "relaxed_in": "r²SCAN", "starting_structure": "a measured one from the Crystallography Open Database"}, "values": {"plasma_frequency_eV": 2.31, "rms_fermi_velocity_1e5_m_per_s": 3.01, "resistivity_times_mean_free_path_1e-16_ohm_m2": 30.4, "lowest_plasma_frequency_eV": 2.13, "highest_plasma_frequency_eV": 2.61, "resistivity_times_mean_free_path_along_best_axis_1e-16_ohm_m2": 25.4, "resistivity_times_mean_free_path_along_worst_axis_1e-16_ohm_m2": 34.3}, "ground_state": {"method": "r²SCAN", "program": "dft", "energy_above_hull_meV_per_atom": 0, "magnetic_order": "antiferromagnetic", "kind_of_order_is_decided_in_this_method": false}, "notes_on_the_results": {"notes": ["The plasma frequency is 2.61 eV along b, 2.16 along a and 2.13 along c, with a root mean square of 2.31. On their own k-mesh, these sums have 0.56 states per eV and atom at the Fermi level.", "The resistivity times λ is 25.4 × 10⁻¹⁶ Ω m² along b, 33.2 along c and 34.3 along a, with a harmonic mean of 30.4.", "The remaining notes are on the crystal's structure and ground state.", "The magnetic order is undecided, since the lowest states are too close to rank with confidence.", "In its magnetic order, a distortion strains the crystal by up to 0.2%, which is averaged out in the structure that is given.", "Spin–orbit coupling takes the ground state's density of states at the Fermi level from 0.60 to 0.88 per eV per atom. So large a change may come from a sharp peak, and is then unreliable."]}, "run_times": {"this_property": ["r²SCAN single point with band energies, 34 runs (24 atoms, 160 k-points, spin-polarised): from 89 s (bands at 42 k-points) to 5.3 min (bands at 322 k-points) on 16 vCPUs (AMD EPYC), summing to 2.0 h.", "BoltzTraP2, band interpolation and Boltzmann transport, 5 runs (24 atoms, 72 bands): from 6 s (42 irreducible k-points) to 31 s (1,936 irreducible k-points) on 4 vCPUs, summing to 60 s.", "BoltzTraP2, band interpolation and Boltzmann transport (24 atoms, 72 bands, 5,474 irreducible k-points): 2.3 min on 32 vCPUs (AMD EPYC).", "Together these used 34 vCPU-hours."]}}